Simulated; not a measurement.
{"formula": "La2Pt12Ga7", "space_group": "P-6", "property": "relaxed structure and formation energy", "method": {"name": "r²SCAN", "program": "our DFT code", "known_error": "On alloys and other crystals with few anions or none in our tests, it missed measured formation enthalpies by 0.05 eV per atom and volumes by 1.5% on average. Its competing phases and elements may have used any of our builds. Put on one zero, their energies agreed within 0.13 meV per atom in nine of ten, but about one magnetic run in fifty ended in another state."}, "notes": ["A learned potential took the relaxation's first steps, and DFT finished it. No distortion of lower symmetry was looked for, except any that an order of spins or orbitals brings, so the crystal may be unstable against one.", "The values with spin–orbit coupling rest on a further run, with no atom moved. All the others leave it out. In our tests on six compounds, our DFT code and VASP differed by 0.01 eV per atom on average in the coupling's effect on the formation energy.", "The hull is built from a list of measured and predicted phases of these elements, in the same method. Most of those were relaxed by a learned potential and then loosely by DFT, which in a few left the potential's cell as it was.", "In our tests the cohesive energies of 22 transition metals missed by 0.4 eV per atom on average, and a compound carries its elements' errors in proportion.", "The states at the Fermi level are averaged over about 0.1 eV.", "A label such as La1 counts that element's sites, in the structure's order.", "The formation energy is relative to double hcp La, fcc Pt and α-Ga.", "Our list of phases has no other structure of this formula, so none was compared."], "values": {"formation_energy_eV_per_atom": -0.835, "energy_above_hull_meV_per_atom": 37, "cohesive_energy_eV_per_atom": 5.4, "band_gap_eV": 0.0, "states_at_fermi_level_per_eV_per_atom": 0.36, "unenhanced_sommerfeld_coefficient_mJ_per_K2_per_mol_of_atoms": 0.84, "density_g_per_cm3": 14.4, "volume_Å3_per_atom": 17.06, "magnetic_order": "none", "formation_energy_with_spin_orbit_eV_per_atom": -0.799, "band_gap_with_spin_orbit_eV": 0.0, "states_at_fermi_level_with_spin_orbit_per_eV_per_atom": 0.38, "dimensions_of_bonding": 3, "is_polar": false, "nearest_neighbours_Å": {"Pt–Ga": 2.46, "La–Pt": 3.18}, "neighbours": {"La1": "12 Pt (6 at 3.26, 3 at 3.33 and 3 at 3.47 Å) and 6 Ga at 3.33 Å", "La2": "9 Pt (6 at 3.18 and 3 at 3.66 Å) and 6 Ga at 3.32 Å", "Pt1": "4 Ga (1 at 2.51, 1 at 2.52 and 2 at 2.57 Å), 3 Pt (2 at 2.85 and 1 at 2.94 Å) and 3 La (2 at 3.18 and 1 at 3.47 Å)", "Pt2": "4 Ga (1 at 2.46, 1 at 2.55 and 2 at 2.57 Å), 7 Pt at 2.81 to 3.05 Å and 1 La at 3.33 Å", "Pt3": "4 Ga (1 at 2.52, 1 at 2.63 and 2 at 2.82 Å), 5 Pt (2 at 2.81, 2 at 2.85 and 1 at 2.90 Å) and 3 La (2 at 3.26 and 1 at 3.66 Å)", "Pt4": "5 Ga (1 at 2.54, 2 at 2.63 and 2 at 2.70 Å) and 7 Pt at 2.90 to 3.05 Å", "Ga1": "9 Pt (3 at 2.46 and 6 at 2.70 Å) [tricapped trigonal prism]", "Ga2": "7 Pt at 2.51 to 2.82 Å, 1 Ga at 3.30 Å and 2 La at 3.32 Å", "Ga3": "7 Pt at 2.52 to 2.63 Å and 2 La at 3.33 Å"}, "lowest_mixture_of_other_formulas": [{"formula": "LaPt6Ga4", "space_group": "P-6m2", "share_of_atoms": 0.524, "formation_energy_eV_per_atom": -0.872, "structure_is_from": "Alexandria"}, {"formula": "LaPt4Ga", "space_group": "Cmmm", "share_of_atoms": 0.286, "formation_energy_eV_per_atom": -0.981, "structure_is_by_analogy": true}, {"formula": "PtGa", "space_group": "P6_3/mmc", "share_of_atoms": 0.191, "formation_energy_eV_per_atom": -0.708, "structure_is_from": "Alexandria"}], "energy_above_that_mixture_meV_per_atom": 37}, "structure": {"cell": {"a": 10.017, "c": 4.122}, "sites": [["La", "1a", 0, 0, 0], ["La", "1d", "1/3", "2/3", 0.5], ["Pt", "3j", 0.1451, 0.3949, 0], ["Pt", "3j", 0.3836, 0.1911, 0], ["Pt", "3k", 0.0242, 0.7612, 0.5], ["Pt", "3k", 0.5602, 0.1329, 0.5], ["Ga", "1e", "2/3", "1/3", 0], ["Ga", "3j", 0.0408, 0.5778, 0], ["Ga", "3k", 0.2698, 0.0177, 0.5]], "relaxed_in": "r²SCAN", "before_relaxation": {"source": "a calculated one from the Alexandria database", "space_group": "P-6", "cell": {"a": 10.095, "c": 4.154}, "sites": [["La", "1a", 0, 0, 0], ["La", "1d", "1/3", "2/3", 0.5], ["Pt", "3j", 0.1457, 0.3954, 0], ["Pt", "3j", 0.3827, 0.1906, 0], ["Pt", "3k", 0.0245, 0.7608, 0.5], ["Pt", "3k", 0.5608, 0.1331, 0.5], ["Ga", "1e", "2/3", "1/3", 0], ["Ga", "3j", 0.041, 0.577, 0], ["Ga", "3k", 0.2689, 0.0177, 0.5]]}}, "notes_on_the_results": {"notes": ["The relaxed crystal is itself among the listed phases, one from Alexandria.", "No lower state came from starting with parallel spins."]}, "run_times": {"relaxation_and_ground_state": ["The learned potential PET-MAD, first guess at the structure, which DFT may not use (21 atoms): 11 s on 4 vCPUs (Intel Xeon).", "Our DFT code, r²SCAN single point, 2 runs (21 atoms): 40 s (144 k-points, light settings) and 77 s (54 k-points, spin-polarised) on 4 vCPUs (Intel Xeon).", "Our DFT code, r²SCAN single point, 3 runs (21 atoms): from 13 s (144 k-points, spin-polarised, light settings) to 30 s (300 k-points) on 16 vCPUs, summing to 56 s.", "Our DFT code, r²SCAN relaxation (21 atoms, 144 k-points, 6 steps): 32 s on 16 vCPUs (Intel Xeon).", "Our DFT code, r²SCAN single point with band energies (21 atoms, 160 k-points, bands at 109 k-points): 78 s on 16 vCPUs (Intel Xeon).", "Our DFT code, r²SCAN single point with density of states (21 atoms, 63 k-points, 504-point k-mesh for the density of states): 34 s on 16 vCPUs (Intel Xeon).", "Our DFT code, r²SCAN+SOC single point with density of states (21 atoms, 63 k-points, 504-point k-mesh for the density of states): 1.9 min on 16 vCPUs (Intel Xeon).", "Together these used 91 vCPU-minutes."]}}